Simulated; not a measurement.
{"formula": "AcIrZn", "space_group": "P6_3/mmc", "property": "electric field gradients and quadrupole couplings", "method": {"name": "r²SCAN", "program": "dft", "known_error": "These runs use's own PAW data, which differ from the ground state's."}, "notes": ["The gradients are for atoms at rest. Vzz is the tensor's principal value of largest size. A coupling is the size of eQVzz/h, for the isotope's tabulated quadrupole moment Q (Stone, IAEA, INDC(NDS)-0833, 2021).", "Spin–orbit coupling is left out, which can move the gradients at and beside Ir. In our tests it moved some heavy elements' by next to nothing, and Bi's in Bi₂Se₃ by over half.", "We haven't compared a gradient at Ac with measurement, so the known error doesn't cover it."], "caution": "Some of these results are doubtful; see the notes after them.", "structure": {"cell": {"a": 4.392, "c": 8.446}, "sites": [["Ac", "2a", 0, 0, 0], ["Ir", "2c", "1/3", "2/3", 0.25], ["Zn", "2d", "1/3", "2/3", 0.75]], "relaxed_in": "r²SCAN", "starting_structure": "a calculated one from the Alexandria database"}, "values": {"sites": {"Ac": {"Vzz_1e21_V_per_m2": -18.7, "asymmetry": 0.0}, "Ir": {"Vzz_1e21_V_per_m2": 19.4, "asymmetry": 0.0, "Vzz_axis": "along c", "isotope": "191Ir", "quadrupole_coupling_size_MHz": 382, "highest_NQR_line_MHz": 191}, "Zn": {"Vzz_1e21_V_per_m2": 10.3, "asymmetry": 0.0, "isotope": "67Zn", "quadrupole_coupling_size_MHz": 30.3, "highest_NQR_line_MHz": 9.1}}}, "ground_state": {"method": "r²SCAN", "program": "dft", "energy_above_hull_meV_per_atom": 0, "magnetic_order": "none"}, "notes_on_the_results": {"notes": ["By Löwdin's projections in the DFT code, Ir's d orbitals hold 8.33 electrons, and dxy + dx²−y² − (dxz + dyz)/2 − dz² is +0.01, with z along the axis of Vzz. These counts move charge from anions to cations, so they compare only between sites with like neighbours, and to about 0.03 electron. A positive imbalance makes Vzz more positive, but uneven p orbitals, which aren't counted, often outweigh it.", "The gradient at Ir is less sure than the known error says.", "At Ac and Zn, a coarser mesh of k-points may change the gradient by up to a quarter, or by 0.04 × 10²¹ V/m² where it is small.", "The remaining notes are on the crystal's structure and ground state.", "Learned potentials relaxed some other structures of this formula and put them higher, and DFT didn't calculate them, so one may still be lower."]}, "run_times": {"this_property": ["r²SCAN single point with electric field gradients (6 atoms, 3,610 k-points): 49 s on 4 vCPUs (Intel Xeon).", "r²SCAN single point with electric field gradients on a coarser k-mesh as a check (6 atoms, 1,800 k-points): 15 s on 4 vCPUs (Intel Xeon).", "r²SCAN single point (6 atoms, 726 k-points): 32 s on 4 vCPUs (Intel Xeon).", "Together these used 6.4 vCPU-minutes."]}}